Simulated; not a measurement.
{"material": "amorphous Si₃₅B₃₄Al₃₁ oxynitride with 33% N", "family": "silicate glasses and oxynitrides", "design": {"base": "Si", "second": "Al", "second_percent": 31, "third": "B", "third_percent": 34, "fourth": null, "fourth_percent": 0, "nitrogen": 33}, "nominal_atomic_percent": {"Al": 12.72, "B": 13.95, "N": 19.46, "O": 39.52, "Si": 14.36}, "method": "One cell of this glass, which learned potentials quenched from the melt and DFT then relaxed. One cell's values scatter about the glass's. Springs kept the hot anions from pairing. So fast a quench leaves more disorder than a real glass has, and the composition may really crystallise or unmix. VASP then calculated the cells in r²SCAN+rVV10 at one k-point, without spin. A cell counts as relaxed if no force is over 0.15 eV/Å. A learned potential proposes how the ions follow a strain or a field, and directions in which it slides are pinned. That can leave one cell's modulus a fifth too high. The moduli are Voigt's averages, an upper bound. Neighbours are counted within 1.32 times the cation's usual distance to its three nearest anions, and their means are over the cations. The mean bond length averages each kind of bond's median. The formation energy is from the elements' crystals and molecules, whose runs had their own cutoff and k-meshes, with no correction. The electrons' responses are plain r²SCAN's. The spectrum is of independent electrons on a finer mesh, with the empty bands raised by HSE06's shift. Tauc's line is fitted where α is 30,000 to 200,000 per cm, and no gap is given where it ends well below the cells' lowest transitions. The index is at 633 nm, from ε∞ in a finite field, with that spectrum's dispersion.", "check_against_measurements": {"summary": "Against measurements on dense films and bulk glasses of oxides and oxynitrides, this method's mean error, and its root-mean-square error in a change, were: density 1% low and 5% (45 cases); Young's modulus 18% low and 21% (29 cases); index 1% high and 3% (34 cases); dielectric constant κ 3% low and 37% (76 cases); Tauc gap 13% low and 23% (31 cases, and 1 with no value). Over amorphous materials of all sorts, they were 1% high and 2% for 50 bond lengths, and 1% high and 13% for 53 coordination numbers. No formation energy or thermal conductivity was compared.", "properties": {"density": {"bar": "met", "least_change_taken_as_resolved": "12%"}, "Young's modulus": {"bar": "missed, with an error in a change of 21% (23% among films), against a bar of 11% and 64% for predicting no change", "least_change_taken_as_resolved": "26%"}, "refractive index": {"bar": "missed, with an error in a change of 4.1% among films, against a bar of 3.5% and 19% for predicting no change", "least_change_taken_as_resolved": "7%"}, "dielectric constant κ": {"bar": "missed, with an error in a change of 37% (45% among films), against a bar of 15% and 90% for predicting no change", "least_change_taken_as_resolved": "45%"}, "Tauc gap": {"bar": "missed, with an error in a change of 23%, against a bar of 9% and 39% for predicting no change", "least_change_taken_as_resolved": "26%"}, "mean bond length": {"bar": "missed, with an error in a change of 2.7% among films, against a bar of 2% and 22% for predicting no change", "least_change_taken_as_resolved": "4%"}, "mean coordination number": {"bar": "missed, with an error in a change of 13% (15% among films), against a bar of 10% and 69% for predicting no change", "least_change_taken_as_resolved": "17%"}}}, "caution": "Some of these results are doubtful; see the notes after them.", "atoms_in_the_cell": {"Al": 13, "B": 14, "N": 19, "O": 40, "Si": 14}, "density_g_per_cm3": 2.575, "youngs_modulus_gpa": 111.891, "mean_coordination": 3.707, "mean_bond_length_angstrom": 1.645, "formation_energy_ev_per_atom": -2.23, "static_dielectric_constant": 6.034, "refractive_index": 1.696, "tauc_gap_ev": 4.961, "bulk_modulus_gpa": 80.626, "shear_modulus_gpa": 44.096, "electronic_dielectric_constant": 2.824, "hse06_gap_between_levels_at_gamma_ev": 4.702, "failures": [], "structure_from_the_learned_potential": {"cubic_cell_side_angstrom": 10.523, "positions_angstrom": {"Al": [[8.73, 8.416, 5.373], [7.927, 9.674, 2.486], [5.518, 1.318, 8.023], [6.481, 8.31, 0.318], [3.82, 0.482, 3.988], [9.774, 2.889, 6.646], [9.686, 7.391, 7.539], [4.308, 6.975, 2.223], [4.666, 9.529, 1.65], [10.312, 5.493, 5.149], [7.429, 9.591, 8.176], [4.996, 3.234, 1.405], [4.534, 5.345, 5.518]], "B": [[1.601, 1.537, 3.373], [7.693, 6.583, 9.048], [0.169, 1.951, 1.266], [0.086, 9.074, 1.877], [2.242, 9.293, 5.737], [4.763, 7.624, 6.966], [0.395, 10.365, 10.484], [2.049, 0.28, 1.687], [6.293, 0.723, 5.626], [8.081, 4.558, 3.748], [3.421, 3.16, 4.126], [3.382, 5.783, 7.976], [4.84, 4.853, 3.023], [3.853, 1.551, 9.944]], "N": [[5.631, 0.043, 4.557], [6.178, 3.013, 8.049], [1.973, 9.96, 7.072], [5.07, 0.756, 9.722], [8.405, 3.064, 9.941], [3.373, 0.079, 2.178], [2.705, 1.979, 4.139], [7.759, 3.342, 3.02], [7.777, 0.411, 9.476], [5.374, 5.239, 1.715], [9.507, 2.028, 5.118], [8.512, 0.619, 3.339], [6.822, 2.057, 5.403], [4.406, 3.529, 3.172], [6.486, 9.973, 1.233], [4.646, 8.008, 0.511], [4.014, 6.418, 6.855], [1.093, 9.824, 1.085], [1.382, 1.627, 1.904]], "O": [[3.196, 4.044, 5.31], [8.975, 6.435, 8.754], [9.784, 1.767, 7.992], [3.45, 6.299, 9.238], [9.303, 9.207, 1.501], [2.594, 8.797, 9.464], [6.91, 5.445, 9.102], [4.809, 8.306, 8.17], [0.866, 0.522, 3.927], [7.988, 4.888, 0.99], [7.254, 7.336, 1.463], [0.791, 7.657, 7.912], [5.09, 8.406, 3.092], [6.575, 2.264, 0.987], [4.584, 5.912, 3.856], [7.446, 8.63, 4.138], [2.688, 7.32, 2.636], [6.069, 4.626, 5.764], [0.524, 4.279, 6.324], [8.946, 4.543, 4.769], [0.246, 9.849, 9.251], [3.238, 9.791, 5.023], [1.001, 5.957, 4.06], [10.294, 1.155, 0.067], [2.731, 1.244, 9.148], [8.448, 8.655, 7.151], [9.532, 6.9, 5.844], [0.341, 8.3, 2.97], [5.528, 8.039, 5.864], [1.668, 8.137, 5.235], [8.274, 3.892, 7.213], [1.753, 2.228, 6.908], [2.725, 4.578, 7.803], [7.523, 5.769, 3.414], [7.16, 7.936, 9.258], [9.807, 2.9, 1.585], [9.818, 9.69, 5.267], [6.513, 0.149, 6.977], [4.14, 1.291, 6.96], [3.863, 2.616, 0.258]], "Si": [[6.507, 0.775, 0.116], [8.076, 2.064, 4.131], [6.748, 3.38, 6.474], [3.88, 7.849, 9.514], [5.816, 8.885, 4.495], [7.463, 3.894, 8.777], [7.033, 5.823, 1.873], [2.665, 0.978, 7.502], [9.041, 1.585, 9.377], [9.861, 0.52, 4.45], [1.407, 9.035, 8.391], [1.517, 7.452, 3.725], [2.081, 3.764, 6.579], [8.215, 3.291, 1.247]]}}, "structure_relaxed_by_dft": {"cubic_cell_side_angstrom": 10.513, "positions_angstrom": {"Al": [[8.719, 8.404, 5.368], [7.928, 9.654, 2.473], [5.51, 1.32, 8.009], [6.473, 8.308, 0.314], [3.813, 0.489, 3.984], [9.776, 2.884, 6.637], [9.682, 7.372, 7.527], [4.307, 6.963, 2.227], [4.661, 9.516, 1.659], [10.291, 5.476, 5.139], [7.434, 9.59, 8.162], [5.003, 3.226, 1.41], [4.535, 5.353, 5.516]], "B": [[1.591, 1.547, 3.36], [7.684, 6.578, 9.037], [0.169, 1.955, 1.264], [0.098, 9.053, 1.863], [2.231, 9.279, 5.73], [4.756, 7.623, 6.972], [0.377, 10.348, 10.471], [2.051, 0.283, 1.676], [6.287, 0.733, 5.611], [8.061, 4.561, 3.748], [3.429, 3.154, 4.115], [3.379, 5.776, 7.98], [4.854, 4.84, 3.03], [3.848, 1.55, 9.938]], "N": [[5.613, 0.047, 4.56], [6.169, 3.014, 8.034], [1.967, 9.946, 7.065], [5.069, 0.755, 9.708], [8.399, 3.069, 9.933], [3.369, 0.077, 2.179], [2.689, 1.993, 4.139], [7.746, 3.349, 3.013], [7.777, 0.413, 9.465], [5.372, 5.228, 1.717], [9.506, 2.029, 5.105], [8.501, 0.611, 3.336], [6.821, 2.06, 5.391], [4.432, 3.51, 3.179], [6.477, 9.967, 1.235], [4.641, 7.998, 0.522], [4.006, 6.418, 6.858], [1.091, 9.819, 1.08], [1.383, 1.639, 1.893]], "O": [[3.203, 4.048, 5.311], [8.969, 6.426, 8.749], [9.789, 1.772, 7.984], [3.45, 6.291, 9.244], [9.298, 9.185, 1.484], [2.584, 8.79, 9.458], [6.892, 5.444, 9.087], [4.799, 8.313, 8.176], [0.862, 0.52, 3.905], [7.992, 4.9, 0.991], [7.242, 7.34, 1.463], [0.801, 7.631, 7.898], [5.085, 8.395, 3.093], [6.58, 2.261, 0.993], [4.578, 5.911, 3.853], [7.438, 8.625, 4.133], [2.686, 7.304, 2.631], [6.072, 4.637, 5.756], [0.522, 4.277, 6.31], [8.917, 4.533, 4.778], [0.224, 9.818, 9.241], [3.216, 9.787, 5.003], [0.986, 5.934, 4.04], [10.282, 1.157, 0.059], [2.721, 1.237, 9.143], [8.434, 8.632, 7.142], [9.526, 6.89, 5.831], [0.339, 8.292, 2.972], [5.526, 8.031, 5.865], [1.675, 8.108, 5.231], [8.274, 3.882, 7.211], [1.75, 2.229, 6.904], [2.715, 4.573, 7.802], [7.51, 5.777, 3.415], [7.156, 7.936, 9.248], [9.787, 2.892, 1.59], [9.81, 9.679, 5.273], [6.513, 0.156, 6.976], [4.134, 1.287, 6.95], [3.868, 2.614, 0.268]], "Si": [[6.505, 0.772, 0.113], [8.074, 2.065, 4.115], [6.746, 3.384, 6.466], [3.871, 7.844, 9.519], [5.806, 8.877, 4.497], [7.45, 3.89, 8.771], [7.027, 5.826, 1.869], [2.657, 0.974, 7.495], [9.035, 1.59, 9.364], [9.855, 0.517, 4.446], [1.398, 9.018, 8.383], [1.51, 7.432, 3.717], [2.08, 3.763, 6.571], [8.206, 3.299, 1.247]]}}, "notes_on_the_results": {"known_limit": "Over the 6 cells of amorphous Si₃₅B₃₄Al₃₁ oxynitride with 33% N, 7 of the 83 B atoms have only two neighbours. The learned potential's fast quench often leaves such atoms, so boron's coordination here, and the properties that depend on it, needn't be a real glass's."}, "run_times": ["melt and quench on the learned potential PET-MAD-S 1.6 (with VASP's single points, to correct its pressure), 6 runs (95 to 100 atoms): 10,818 to 11,290 s each on 4 vCPUs (AMD EPYC).", "r²SCAN+rVV10 relaxation in VASP, 6 runs (95 to 100 atoms): 221 to 497 s each on 16 vCPUs (AMD EPYC).", "r²SCAN response to a field in VASP, 4 runs (95 to 100 atoms): 501 to 1,860 s each on 16 vCPUs (AMD EPYC, Intel Xeon).", "r²SCAN+rVV10 force constants in VASP, 4 runs (95 to 100 atoms): 443 to 1,214 s each on 16 vCPUs (AMD EPYC).", "r²SCAN+rVV10 elastic constants in VASP, 6 runs (95 to 100 atoms): 555 to 897 s each on 16 vCPUs (AMD EPYC, Intel Xeon).", "HSE06 levels in VASP, 4 runs (95 to 100 atoms): 84 to 126 s each on 16 vCPUs (AMD EPYC, Intel Xeon).", "r²SCAN optical spectrum in VASP, 4 runs (95 to 100 atoms): 283 to 681 s each on 16 vCPUs (AMD EPYC, Intel Xeon)."]}